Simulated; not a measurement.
{"formula": "Mn2NiZn", "space_group": "P4mm", "property": "magnetic ground state among collinear orders", "method": {"name": "r²SCAN", "program": "dft", "known_error": "On metals of V to Ni other than oxides and halides in our tests, it told rightly whether a magnet has a net moment or is an antiferromagnet in 82 of 96, made strong magnets' net moments 14% too large on average, and gave moments to 13 of 22 that have no magnetic order. Its competing phases and elements may have used any of our builds. Put on one zero, their energies agreed within 0.13 meV per atom in nine of ten, but about one magnetic run in fifty ended in another state."}, "notes": ["The moments are spins alone, and a site's is that within a sphere whose radius is about 0.4 of its atom's shortest bond.", "A label such as Mn1 counts that element's sites, in the structure's order.", "Plain r²SCAN's moments in the antiferromagnetic metals that we tested were about right where the measured ones are large, but 1 to 2 μB too high where those are about 2 μB or less. Plain r²SCAN also gives moments, small or large, to many metals that have no magnetic order.", "r²SCAN's large moments on Mn made several metals' volumes over 5% too large in our tests."], "caution": "Some of these results are doubtful; see the notes after them.", "values": {"magnetic_order": "antiferromagnetic", "kind_of_order_is_decided_in_this_method": true, "net_moment_μB_per_formula_unit": 0.0, "site_moments_μB": {"Mn1": [3.67, -3.67], "Mn2": [3.59, -3.59], "Ni": [0.5, -0.5]}, "list_of_orders": [{"order": "the ground state's order (spins opposed in all of the Mn1–Mn2 pairs at 2.58 Å, none at 4.64 Å and all of the Mn1–Mn1 pairs at 5.50 Å)", "energy_meV_per_magnetic_atom": -281}, {"order": "spins opposed in all of the Mn1–Mn2 pairs at 2.58 Å, all at 4.64 Å and none of the Mn1–Mn1 pairs at 5.50 Å", "energy_meV_per_magnetic_atom": -209}, {"order": "spins opposed in half of the Mn1–Mn2 pairs at 2.58 Å, half at 4.64 Å and all of the Mn1–Mn1 pairs at 5.50 Å", "energy_meV_per_magnetic_atom": -60}, {"order": "parallel spins", "energy_meV_per_magnetic_atom": 0}]}, "structure": {"cell": {"a": 3.071, "c": 5.501}, "sites": [["Mn", "1a", 0, 0, 0], ["Mn", "1b", 0.5, 0.5, 0.2537], ["Ni", "1a", 0, 0, 0.497], ["Zn", "1b", 0.5, 0.5, 0.7268]], "relaxed_in": "r²SCAN", "starting_structure": "a calculated one from the Alexandria database"}, "ground_state": {"method": "r²SCAN", "program": "dft", "energy_above_hull_meV_per_atom": 23}, "notes_on_the_results": {"notes": ["By their coarse meshes of k-points, the list's energies can be several meV off.", "Spins are opposed in all of the Mn1–Mn2 pairs at 2.58 Å and in none of the Mn1–Mn1 pairs at 3.07 Å. The spins form (001) layers 1.4 to 4.1 Å apart, two up and two down.", "This is the lowest state found from 17 collinear starts. The list's distances and energies, per Mn, are from rougher runs with fewer k-points, on one structure close to the final one. With the two compared states relaxed and with the full k-points, this state lies 206 meV per Mn below parallel spins. The list leaves out further states, from −28 up."]}}